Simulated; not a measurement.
{"formula": "LaInO3", "space_group": "Pnma", "property": "core-level shift in X-ray photoemission", "of": {"line": "O 1s", "reference": "IrO₂, in space group 136"}, "method": {"name": "r²SCAN without spin–orbit coupling, with a core electron taken out of one atom in a supercell of 80 atoms, and the valence electrons relaxed (ΔSCF). Our own script subtracts the reference crystal's result", "program": "VASP 6.6.1, with our DFT code and pydefect 0.10.1 for a charged supercell's images", "known_error": "In our tests on 16 lines of oxides with a gap, 11 shifts were 0.4 to 1.5 eV above the measured ones, by 1.1 on average, and the others, which were Ti's and those of the narrow-gap Bi₂O₂Se, were up to 0.8 below them."}, "notes": ["The hole leaves the supercell charged. The screening part includes a correction of +0.45 eV for its periodic images, with the electrons' permittivity of 4.4 to 4.5 that our DFT code gives in r²SCAN.", "Counted from the valence band's top, as the known error's measurements of such crystals are too, a shift tells as much of that top as of the atom's charge. Counted from the Fermi level, as most spectra are, the line would lie higher by up to that top's real distance from the conduction band. The top is r²SCAN's, whose error differs between kinds of state, so a small shift between two crystals with unlike tops may be the functional's.", "The sites of O are numbered as the structure lists them, and a value without a site is the mean over its atoms.", "A positive shift is a higher binding energy than the reference's. The initial-state part is from the level's depth in the ground state, and the screening part is positive where the hole is screened less well than in the reference. Satellites, vibrations and surfaces are left out.", "The level's depth is from the crystal's own cell, and the screening part from two runs of the supercell with the same settings, with the hole and without. There the hole's atom is a species of its own, and the others may have softer PAW files.", "The reference was calculated at its measured structure.", "The remaining notes are on the crystal's structure and ground state.", "The gap in r²SCAN is typically 20 to 30% too narrow, by our tests."], "caution": "The crystal's structure or ground state is in some doubt; see the notes after the results.", "structure": {"cell": {"a": 5.95, "b": 8.251, "c": 5.735}, "sites": [["La", "4c", 0.0533, 0.25, 0.4845], ["In", "4a", 0, 0, 0], ["O", "4c", 0.4552, 0.25, 0.6129], ["O", "8d", 0.1983, 0.5597, 0.696]], "relaxed_in": "r²SCAN", "starting_structure": "a measured one from the Crystallography Open Database"}, "values": {"binding_energy_from_the_valence_band_top_eV": 527.62, "binding_energy_shift_eV": -2.38, "initial_state_part_eV": -3.68, "screening_part_eV": 1.3, "binding_energy_from_the_valence_band_top_by_site_eV": {"O1": 527.64, "O2": 527.61}, "binding_energy_shift_by_site_eV": {"O1": -2.36, "O2": -2.39}, "initial_state_part_by_site_eV": {"O1": -3.67, "O2": -3.68}, "screening_part_by_site_eV": {"O1": 1.31, "O2": 1.29}, "counted_from": "the valence band's top", "reference_counted_from": "the Fermi level"}, "ground_state": {"method": "r²SCAN", "program": "our DFT code", "energy_above_hull_meV_per_atom": 0, "magnetic_order": "none"}, "notes_on_the_results": {"notes": ["The remaining notes are on the crystal's structure and ground state.", "Only estimates put some other structures of this formula higher, so one may still be lower. They rest partly on a stored DFT result in our DFT code's r²SCAN, and partly on structures that a learned potential relaxed, and DFT didn't."]}, "run_times": {"this_property": ["Our DFT code, r²SCAN DFPT permittivity and Born charges with their ground state (20 atoms, 36 k-points, further k-points of its own for the field's response): 65 s on 4 vCPUs (Intel Xeon).", "pydefect, image-charge correction: 2 s on 4 vCPUs (AMD EPYC).", "Its runs, timed or not, include those on its reference."]}}